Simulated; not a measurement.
{"material": "amorphous SnO₂", "defect": "F in place of O", "method": "These results are calculated by density functional theory, in the hybrid HSE06 unless a key names another functional. The film is modelled by 6 periodic cells, with no surface, which were chosen from 8 for a low energy and a wide gap. First the learned potential PET-MAD-S 1.6 quenched them from the melt at about 60 K/ps, with springs to keep hot anions from pairing. r²SCAN then aged each by keeping whichever of over 100 local disturbances lowered it, and r²SCAN+rVV10 relaxed it to zero stress. Plain r²SCAN then relaxed its atoms once more. Each site is a random O atom of a cell. The film only relaxes about the defect, and isn't melted or annealed with it, so an impurity that was there during growth may be bonded otherwise. Our plane-wave PAW DFT code relaxed each charge at fixed volume and spin, first in r²SCAN (500 eV) from distorted starts and from the neighbouring charges' structures, and then in HSE06 (450 eV) from the best of those, at the k-point (¼, ¼, ¼), with Γ too for the band edges. Spin–orbit coupling and zero-point motion are left out. Charged cells have Kumagai and Oba's correction, and vertical levels that of Gake et al., both in our own code, with the film's dielectric constants from perturbation theory in r²SCAN, at Γ in one to three of its cells.", "known_error": "In our tests, mostly on vacancies, H and main-group guests in oxides and nitrides, a site's thermodynamic level in HSE06 moved by 0.05 eV in VASP at the same structures (root mean square), by 0.2 in a cell four times as large, and by 0.2 with 60% more starts, which moved a mean of six sites by 0.1. Most hardly moved, and a few by 1 eV or more. Those starts moved HSE06's vertical levels by 0.4 eV, and formation energies in both HSE06 and r²SCAN by 0.2, apart from two sites in Si₃N₄. Where we compared them, HSE06's gaps of such cells lay from about 1.5 eV under measured ones (SiO₂ and AlN) to about 1 over (Nb₂O₅), so whether a level near an edge is in a real film's gap isn't settled.", "check_against_measurements": "In HSE06, eleven vertical levels in amorphous oxides were 0.9 eV from measured absorption, photoemission and detrapping energies (root mean square), which misses our bar of 0.6, though an absorption also has the attraction that these leave out. The error in a change was 1.2 eV, against 2.1 for predicting none. HSE06's thermodynamic levels in two silicate glasses failed against redox potentials in melts: under 80% of pairs were in order, and changes were worse than predicting none. A melt compensates each charge and these cells don't, and the errors follow the defect's charge, by about 1 eV for each unit.", "definitions": "A level is the Fermi level at which two relaxed charges are equal in energy, whatever barrier lies between them. A vertical level keeps the atoms of its first charge, and has no attraction between electron and hole. Each method's edges are its own highest filled and lowest empty levels of the same cell with nothing added. They can be tail states, and they and the film's own traps can lie on the miscoordinated atoms that a fast quench leaves. U is the level at which a charge gains an electron less that at which it loses one. It is given only at sites where every carrier is on or beside the defect, so its mean needn't be the difference of the mean levels. A carrier counts as spread if under about half of it lies in a sphere of 15 atoms' volume. So small a cell can't hold a shallow, hydrogen-like state. A state with no unpaired electron is spin-restricted. Each method has its own state of each charge, which is the lowest that it found, except that one with a spread carrier has to be 0.7 eV lower to count, and one with a carrier trapped elsewhere 0.5 eV. Charges that weren't tried can be lower, as the film itself can trap further carriers. A bond is any contact within 0.45 Å of the covalent radii's sum that no third atom bridges at over 80°. Formation energies have the Fermi level at the method's own valence edge, and exchange atoms with F₂ molecules and O₂ molecules. They leave out what the glass itself gained, where undoing the defect shows a gain.", "charges_tried": ["+1", "0", "−1"], "sites": 6, "levels": [{"charges": "+1/0", "above_valence_edge_in_hse06_ev": null, "below_conduction_edge_in_hse06_ev": null, "above_valence_edge_by_site_in_hse06_ev": [null, null, null, null, null, null], "above_valence_edge_in_r2scan_ev": {"mean": 2.62, "sites": 1}, "notes_on_hse06": ["At all 6 sites there is no value, as a carrier is spread over the cell at charge 0."]}, {"charges": "0/−1", "above_valence_edge_in_hse06_ev": null, "below_conduction_edge_in_hse06_ev": null, "above_valence_edge_by_site_in_hse06_ev": [null, null, null, null, null, null], "notes_on_hse06": ["At all 6 sites there is no value, as a carrier is spread over the cell at charge 0 and −1."]}], "states_in_hse06": [{"charge": "+1", "sites_where_it_is_the_lowest_of_the_charges_tried_somewhere_in_the_gap": 6, "sites_by_unpaired_electrons": {"0": 6}, "bonds_of_the_added_F": {"Sn": {"mean_number": 2.5, "mean_length_angstrom": 2.19}}, "formation_energy_in_hse06_ev": {"mean": -3.47, "standard_deviation": 0.28, "sites": 6}, "formation_energy_in_r2scan_ev": {"mean": -2.59, "standard_deviation": 0.26, "sites": 6}}, {"charge": "0", "sites_by_where_its_carriers_lie": {"some spread over the cell": 6}, "sites_where_it_is_the_lowest_of_the_charges_tried_somewhere_in_the_gap": 0, "formation_energy_in_r2scan_ev": {"mean": -0.47, "sites": 1}}, {"charge": "−1", "sites_by_where_its_carriers_lie": {"some spread over the cell": 6}, "sites_where_it_is_the_lowest_of_the_charges_tried_somewhere_in_the_gap": 0}], "film": {"cells": 6, "atoms_in_a_cell": {"O": 70, "Sn": 35}, "atoms_of_all_its_cells_by_number_of_bonds_in_r2scan": {"O": {"2": 32, "3": 369, "4": 19}, "Sn": {"5": 31, "6": 161, "7": 18}}, "density_in_r2scan_rvv10_g_per_cm3": 6.65, "static_dielectric_constant_in_r2scan": 14.85, "electronic_dielectric_constant_in_r2scan": 4.44, "gap_in_hse06_ev": 2.31, "gap_in_r2scan_ev": 1.22, "cells_found_to_trap_one_hole_stably_with_nothing_added_in_hse06": "6 of 6", "level_of_that_hole_above_valence_edge_in_hse06_ev": {"mean": 0.95, "standard_deviation": 0.16, "sites": 6}, "cells_found_to_trap_one_electron_stably_with_nothing_added_in_hse06": "0 of 6"}, "run_times": ["a batch of r²SCAN relaxations in our DFT code, 57 runs (105 atoms): 14 to 615 s each on 16 vCPUs (AMD EPYC).", "a batch of r²SCAN single points in our DFT code, 6 runs (105 atoms): 9 to 14 s each on 16 vCPUs (AMD EPYC).", "a batch of HSE06 relaxations in our DFT code, 32 runs (2 to 105 atoms): 12 to 1,258 s each on 16 vCPUs (AMD EPYC).", "a batch of HSE06 single points in our DFT code, 6 runs (105 atoms): 34 to 45 s each on 16 vCPUs (AMD EPYC)."]}